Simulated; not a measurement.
{"material": "amorphous W₆₂Ni₁₄Nb₁₃Mo₁₁", "family": "amorphous metals", "design": {"base": "W", "second": "Ni", "second_percent": 14, "third": "Mo", "third_percent": 11, "fourth": "Nb", "fourth_percent": 13}, "nominal_atomic_percent": {"Mo": 11.0, "Nb": 13.0, "Ni": 14.0, "W": 62.0}, "method": "One cell of this glass, which learned potentials quenched from the melt and DFT then relaxed. One cell's values scatter about the glass's. So fast a quench leaves more disorder than a real glass has, and the composition may really crystallise or unmix. VASP then calculated the cells in r²SCAN at one k-point, without spin. A cell counts as relaxed if no force is over 0.15 eV/Å. For the moduli, our DFT code relaxed the atoms of this cell further, to a tolerance of 0.01 eV/Å, in r²SCAN at one k-point, at VASP's volume and with spin treated as in VASP. No atom moved by more than 0.03 Å. Our DFT code then relaxed the atoms again under each of six strains, at ±1%. A cell gives no moduli if an atom then moves by over 0.15 Å. One k-point is coarse for a metal, so a finer mesh could move the moduli either way. The moduli are Voigt's averages, an upper bound. Neighbours are counted within the mean of their solid-angle shells, and their means are over the atoms. The mean bond length averages each kind of bond's median. The formation energy is from the elements' crystals and molecules, whose runs had their own cutoff and k-meshes, with no correction.", "check_against_measurements": {"summary": "Against measurements on amorphous metals, this method's mean error, and its root-mean-square error in a change, were: density 3% high and 9% (31 cases); Young's modulus 9% low and 17% (58 cases, and 2 with no value). Over amorphous materials of all sorts, they were 1% high and 2% for 50 bond lengths, and 1% high and 13% for 53 coordination numbers. No formation energy or thermal conductivity was compared. Magnetisations were compared almost only for alloys rich in Fe, Co and Ni. The spins start parallel, so a dilute alloy can keep a moment here and really be no ferromagnet, as Co₄₅Y₅₅ did, with 0.12 T. Moduli for which DFT relaxed the atoms under strain, as here, weren't compared with measurements. In those that were, a learned potential proposed how the atoms shift, which relaxes them less fully, and so gives stiffer values. So this record's method is probably further below measured moduli, on average, than that comparison shows.", "properties": {"density": {"bar": "missed, with an error in a change of 9%, against a bar of 5.5% and 80% for predicting no change", "least_change_taken_as_resolved": "10%"}, "Young's modulus": {"bar": "unchecked", "least_change_taken_as_resolved": "22%"}}}, "known_limit": "The mean bond length averages each kind of bond's median length, by their numbers. So it isn't a true mean, and can't show a tail of long bonds.", "atoms_in_the_cell": {"Mo": 11, "Nb": 14, "Ni": 14, "W": 63}, "density_g_per_cm3": 15.14, "youngs_modulus_gpa": 163.978, "mean_coordination": 12.667, "mean_bond_length_angstrom": 2.85, "formation_energy_ev_per_atom": 0.297, "bulk_modulus_gpa": 251.502, "shear_modulus_gpa": 58.928, "failures": [], "structure_from_the_learned_potential": {"cubic_cell_side_angstrom": 11.736, "positions_angstrom": {"Mo": [[7.447, 1.83, 3.159], [6.801, 5.408, 7.681], [7.765, 7.835, 6.425], [3.623, 9.011, 7.165], [1.422, 8.115, 8.344], [3.958, 2.903, 11.726], [11.584, 7.069, 1.071], [5.021, 0.663, 1.275], [6.978, 10.934, 3.144], [4.303, 10.412, 3.168], [0.916, 0.907, 6.023]], "Nb": [[5.618, 1.105, 5.068], [1.036, 11.32, 3.654], [10.474, 1.927, 4.176], [7.58, 5.729, 4.844], [11.4, 4.07, 9.146], [1.015, 9.309, 5.802], [6.131, 5.231, 2.449], [3.41, 2.77, 5.153], [5.896, 1.529, 9.993], [2.722, 3.48, 2.159], [8.943, 9.22, 1.465], [6.418, 8.085, 3.581], [2.552, 6.501, 6.262], [4.184, 5.553, 4.172]], "Ni": [[9.938, 7.152, 5.142], [5.487, 10.782, 10.62], [5.863, 3.877, 5.198], [9.798, 9.292, 9.742], [1.817, 5.708, 8.847], [6.878, 7.359, 1.024], [4.972, 8.255, 11.153], [5.025, 2.89, 3.05], [8.201, 2.739, 10.788], [1.202, 2.038, 3.448], [7.243, 0.817, 7.378], [8.674, 4.022, 2.881], [8.782, 5.061, 9.775], [3.427, 1.007, 3.476]], "W": [[7.556, 0.165, 0.532], [0.464, 6.726, 4.025], [7.548, 9.283, 10.732], [4.541, 5.619, 0.111], [10.571, 10.849, 5.515], [3.428, 9.545, 9.694], [5.153, 11.269, 7.997], [1.823, 8.719, 2.541], [5.825, 2.719, 7.458], [10.95, 3.266, 6.589], [6.652, 6.599, 10.374], [9.414, 5.48, 7.225], [9.71, 11.477, 2.743], [11.194, 10.864, 8.423], [2.336, 7.527, 11.351], [11.608, 1.348, 1.401], [5.998, 8.675, 8.593], [11.276, 6.69, 9.753], [8.216, 2.993, 5.769], [9.37, 6.563, 2.561], [2.077, 11.013, 8.027], [10.464, 8.397, 7.253], [5.254, 7.149, 6.259], [4.235, 4.689, 7.288], [1.593, 5.075, 11.391], [10.462, 1.695, 10.304], [3.513, 8.401, 4.514], [8.414, 2.993, 8.393], [9.263, 7.094, 11.513], [1.725, 3.781, 7.124], [3.091, 3.534, 9.466], [0.977, 11.638, 10.776], [3.372, 0.642, 10.253], [9.234, 2.235, 1.255], [5.918, 9.951, 5.723], [4.315, 7.681, 1.853], [7.886, 4.938, 0.489], [0.897, 1.635, 8.617], [10.976, 8.943, 3.4], [4.113, 6.723, 9.089], [8.572, 7.437, 8.861], [2.244, 6.085, 2.231], [8.31, 0.031, 9.577], [6.431, 2.864, 0.867], [3.495, 1.588, 7.592], [11.672, 4.251, 2.219], [8.215, 0.205, 5.192], [1.174, 4.222, 4.579], [0.373, 9.119, 10.491], [10.525, 4.451, 11.688], [0.104, 6.068, 6.796], [6.053, 4.166, 9.983], [2.413, 0.703, 1.309], [5.946, 9.735, 1.166], [9.846, 1.042, 7.276], [3.355, 11.247, 5.572], [3.162, 10.078, 0.501], [10.047, 11.201, 11.507], [10.244, 4.811, 4.558], [8.643, 9.262, 4.536], [1.231, 2.563, 11.249], [0.226, 10.178, 1.202], [8.331, 10.135, 7.492]]}}, "structure_relaxed_by_dft": {"cubic_cell_side_angstrom": 11.742, "positions_angstrom": {"Mo": [[7.434, 1.678, 3.201], [6.715, 5.638, 7.991], [7.817, 7.824, 6.489], [3.626, 9.073, 7.13], [1.386, 8.169, 8.39], [4.113, 2.965, 0.015], [11.57, 7.085, 1.153], [5.022, 0.59, 1.049], [7.003, 10.895, 3.139], [4.326, 10.364, 3.126], [0.92, 0.897, 5.987]], "Nb": [[5.59, 1.02, 5.136], [0.956, 11.345, 3.625], [10.471, 1.922, 4.185], [7.387, 5.714, 4.979], [11.41, 4.051, 9.094], [0.967, 9.223, 5.768], [5.93, 5.177, 2.234], [3.406, 2.758, 5.045], [5.947, 1.523, 9.941], [2.648, 3.449, 2.067], [9.072, 9.233, 1.415], [6.458, 8.046, 3.563], [2.528, 6.56, 6.315], [4.207, 5.602, 4.144]], "Ni": [[10.022, 7.2, 5.225], [5.497, 10.78, 10.554], [5.975, 3.624, 4.788], [9.687, 9.375, 9.878], [1.805, 5.74, 8.882], [7.088, 7.368, 1.167], [4.904, 8.313, 11.082], [4.954, 2.752, 2.806], [8.291, 2.682, 10.806], [1.214, 2.048, 3.463], [7.252, 0.827, 7.403], [8.27, 3.993, 3.088], [8.815, 5.054, 9.844], [3.437, 0.928, 3.428]], "W": [[7.58, 0.139, 0.492], [0.495, 6.71, 4.068], [7.485, 9.261, 10.791], [4.092, 5.742, 11.516], [10.576, 10.816, 5.592], [3.37, 9.616, 9.676], [5.131, 11.291, 7.977], [1.854, 8.684, 2.526], [5.896, 2.868, 7.457], [10.973, 3.327, 6.552], [6.599, 6.553, 10.581], [9.386, 5.468, 7.263], [9.764, 11.454, 2.761], [11.128, 10.921, 8.575], [2.207, 7.613, 11.334], [11.673, 1.399, 1.382], [6.013, 8.732, 8.6], [11.287, 6.673, 9.807], [8.199, 2.937, 5.789], [9.339, 6.608, 2.684], [2.05, 11.086, 7.956], [10.493, 8.428, 7.485], [5.283, 7.245, 6.234], [4.308, 4.74, 7.049], [1.502, 5.099, 11.414], [10.531, 1.671, 10.299], [3.534, 8.379, 4.473], [8.424, 3.005, 8.415], [9.306, 7.05, 11.565], [1.824, 3.833, 7.125], [3.153, 3.586, 9.441], [1.01, 11.664, 10.745], [3.404, 0.687, 10.206], [9.336, 2.26, 1.362], [5.93, 9.965, 5.694], [4.332, 7.641, 1.76], [8.079, 4.884, 0.618], [0.967, 1.677, 8.547], [10.987, 8.936, 3.433], [4.144, 6.744, 8.99], [8.526, 7.424, 9.003], [2.276, 6.065, 2.225], [8.4, 0.076, 9.526], [6.632, 2.736, 0.922], [3.569, 1.641, 7.536], [11.659, 4.275, 2.266], [8.277, 0.191, 5.241], [1.126, 4.23, 4.607], [0.242, 9.141, 10.5], [10.575, 4.295, 11.663], [0.073, 6.093, 6.84], [6.153, 4.115, 10.235], [2.454, 0.729, 1.262], [5.953, 9.68, 1.158], [9.888, 1.08, 7.297], [3.32, 11.214, 5.521], [3.226, 10.094, 0.474], [10.081, 11.294, 11.587], [10.119, 4.847, 4.564], [8.658, 9.27, 4.551], [1.312, 2.579, 11.181], [0.293, 10.171, 1.219], [8.255, 10.11, 7.544]]}}, "run_times": ["tight r²SCAN relaxation in our DFT code, 5 runs (98 to 102 atoms): 37 to 54 s each on 16 vCPUs (AMD EPYC, Intel Xeon).", "r²SCAN relaxations in our DFT code at a strain of each sign, 16 runs (98 to 102 atoms): 83 to 335 s each on 16 vCPUs (AMD EPYC, Intel Xeon)."]}